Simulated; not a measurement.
{"formula": "Ag3Sb", "space_group": "Pmm2", "property": "surface energy and work function", "of": {"face": "(1 0 1)", "terminations": ["2 Ag, with AgSb at 0.94 Å beneath it as cut", "AgSb, with 2 Ag at 0.93 Å beneath it as cut"]}, "method": {"name": "r²SCAN on a slab", "program": "dft"}, "notes": ["The cut breaks 24.5 Ag–Ag (2.93 to 3.26 Å) and 14.0 Ag–Sb (3.00 to 3.09 Å) bonds per nm², for the two new faces together.", "The slab's two sides differ, so its energy and stress are their means, and any pair of numbers is in the order of the terminations.", "The slab is bare and stoichiometric. A learned potential (PET-OMat) chose its cut and starting positions, from which r²SCAN relaxed it, with its middle held.", "The values leave out spin–orbit coupling.", "The remaining notes are on the crystal's structure and ground state.", "A real form can lie above another if it is made at high pressure or temperature. DFT can also misrank two forms, as r²SCAN puts rutile above anatase, and hcp Co above bcc."], "caution": "Some of these results are doubtful; see the notes after them.", "structure": {"cell": {"a": 3.261, "b": 4.681, "c": 5.165}, "sites": [["Ag", "1a", 0, 0, 0], ["Ag", "1b", 0, 0.5, 0.329], ["Ag", "1c", 0.5, 0, 0.4712], ["Sb", "1d", 0.5, 0.5, 0.82]], "relaxed_in": "r²SCAN", "starting_structure": "a calculated one from the Materials Project", "slab": {"atoms": 24, "thickness_A": 16.5, "surface_cell": {"a": 4.68, "b": 6.11, "gamma": 90.0}}}, "values": {"mean_surface_energy_J_per_m2": null, "work_function_eV": null}, "ground_state": {"method": "r²SCAN", "program": "dft", "energy_above_hull_meV_per_atom": 115, "magnetic_order": "none"}, "notes_on_the_results": {"notes": ["More than 3.5 Å below the face, neighbouring atoms move 1.3 Å against each other as the slab relaxes, so it may no longer be a piece of this crystal. So its figures are unreliable, and none is given as a value.", "The remaining notes are on the crystal's structure and ground state.", "Another structure of this formula, a measured one (COD 1510041) in space group Pmmn, lies 70 meV per atom below the crystal."], "on_the_method": {"known_error": "None applies, since it gives no value."}}, "run_times": {"this_property": ["The learned potential PET-OMat, first guess at the structure, which DFT may not use (4 atoms): 6 s on 4 vCPUs (AMD EPYC).", "The learned potential PET-OMat, screening and relaxations of candidate slabs, 3 runs (at most 112 atoms): from 20 s (1 face) to 2.2 min (12 faces) on 16 vCPUs (AMD EPYC), summing to 2.9 min.", "r²SCAN relaxation in a fixed cell, 5 runs (cell with vacuum): from 19 s (12 atoms, 96 k-points, 4 steps) to 1.9 min (24 atoms, 48 k-points, 10 steps) on 16 vCPUs (Intel Xeon), summing to 4.8 min.", "r²SCAN single point, 7 runs: from 19 s (12 atoms, 204 k-points, cell with vacuum) to 1.8 min (24 atoms, 99 k-points, cell with vacuum) on 16 vCPUs (Intel Xeon), summing to 5.0 min.", "r²SCAN single point, 3 runs (4 atoms): from 30 s (2,618 k-points) to 48 s (2,592 k-points) on 4 vCPUs (Intel Xeon), summing to 1.8 min.", "Together these used 3.5 vCPU-hours.", "These runs were for 5 cuts of its faces together."]}}